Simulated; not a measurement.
{"formula": "C12H17NO3", "space_group": "P-1", "property": "refractive index and optical absorption", "method": {"name": "r²SCAN+rVV10 by independent particles, moved to HSE06's gap, without excitons, local fields, phonons or spin–orbit coupling", "program": "dft", "known_error": "In our tests on three crystals of molecules or rare-gas atoms the refractive index was 6 to 9% too high, partly because their relaxed cells are denser than the measured ones."}, "notes": ["Local fields, which are strong in a molecule or a molecular ion, would lower the index most along its bonds, and can halve the birefringence, though they hardly changed a carbonate's.", "The onsets rest on HSE06's gap, which is too narrow in such crystals, and leave out excitons, which lower a real edge and so take back much of that error, or reverse it. In our two tests, that gap lay 0.3 and 0.4 eV above the measured edge of absorption.", "Coordinates of k are in the reciprocal axes of the conventional cell.", "The remaining notes are on the crystal's structure and ground state.", "In a crystal of molecules, the gap in r²SCAN+rVV10 was typically 35 to 45% narrower than by G₀W₀ in our tests."], "caution": "Some of these results are doubtful; see the notes after them.", "values": {"refractive_index_at_long_wavelengths": 1.62, "electronic_permittivity": 2.64, "refractive_index_at_589_nm": 1.64, "refractive_index_at_589_nm_by_polarisation": {"at 42° from b": 1.58, "at 35° from a": 1.63, "at 35° from c": 1.7}, "birefringence_at_long_wavelengths": 0.11, "birefringence_at_589_nm": 0.117, "abbe_number": 65, "onset_of_direct_absorption_at_1_per_μm_eV": 6.68, "onset_above_band_gap_eV": 0.57, "onset_of_direct_absorption_at_10_per_μm_eV": 7.21, "direct_absorption_at_589_nm_per_μm": 0, "efficiency_of_an_ideal_solar_cell_0.5_μm_thick_by_direct_absorption_percent": 0.0}, "structure": {"cell": {"a": 6.949, "b": 7.587, "c": 10.309, "alpha": 79.31, "beta": 80.2, "gamma": 80.43}, "sites": [["C", "2i", 0.0079, 0.2497, 0.4327], ["C", "2i", 0.04, 0.6905, 0.7983], ["C", "2i", 0.0735, 0.9755, 0.1788], ["C", "2i", 0.0659, 0.4576, 0.2302], ["C", "2i", 0.1462, 0.7542, 0.6584], ["C", "2i", 0.1341, 0.1632, 0.1629], ["C", "2i", 0.1785, 0.3296, 0.3358], ["C", "2i", 0.2409, 0.2185, 0.0216], ["C", "2i", 0.2884, 0.1802, 0.255], ["C", "2i", 0.3109, 0.4041, 0.408], ["C", "2i", 0.3824, 0.008, 0.3323], ["C", "2i", 0.4335, 0.272, 0.0366], ["H", "2i", 0.0359, 0.4357, 0.7261], ["H", "2i", 0.0243, 0.9199, 0.2821], ["H", "2i", 0.0491, 0.0156, 0.8769], ["H", "2i", 0.0496, 0.6618, 0.4934], ["H", "2i", 0.0588, 0.1181, 0.4877], ["H", "2i", 0.1384, 0.6512, 0.8741], ["H", "2i", 0.1615, 0.5194, 0.1445], ["H", "2i", 0.1588, 0.3314, 0.9622], ["H", "2i", 0.194, 0.8794, 0.1395], ["H", "2i", 0.1942, 0.8863, 0.6484], ["H", "2i", 0.2774, 0.658, 0.6361], ["H", "2i", 0.2739, 0.1073, 0.9636], ["H", "2i", 0.2745, 0.9324, 0.3987], ["H", "2i", 0.3949, 0.589, 0.2443], ["H", "2i", 0.4649, 0.9198, 0.2632], ["H", "2i", 0.4849, 0.0382, 0.3915], ["H", "2i", 0.4935, 0.5939, 0.3894], ["O", "2i", 0.3329, 0.3342, 0.5244], ["O", "2i", 0.4373, 0.6795, 0.0512], ["O", "2i", 0.4533, 0.2558, 0.1647], ["N", "2i", 0.3974, 0.5463, 0.3432]], "relaxed_in": "r²SCAN+rVV10", "starting_structure": "a measured one from the Crystallography Open Database"}, "ground_state": {"method": "r²SCAN+rVV10", "program": "dft", "energy_above_hull_meV_per_atom": 114, "magnetic_order": "none"}, "notes_on_the_results": {"notes": ["Every transition is moved up by 1.33 eV, which makes the least direct gap 6.11 eV, as in HSE06. That is also its band gap.", "The transition across r²SCAN+rVV10's least direct gap, at a point near k = (0.24, −0.35, 0.17), is forbidden or nearly so: its Kane energy 2|p|²/m is under 0.01 eV. The first transition at that point whose mean Kane energy is 1 eV or more lies 1.33 eV higher.", "Direct absorption that is under 1 per μm, but can still matter in a thick piece, begins at the least direct gap of 6.11 eV.", "Some polarisation reaches 1 per μm at 6.32 eV, but from 6.35 to 6.58 eV none does, and only at 6.99 eV do they all. The first polarisation lies at 32° from c and the last at 23° from a, 85° apart. In between, the strongest absorption falls back to 0.01 per μm, at 6.42 eV.", "Up to 13 eV, the mean ε₂, smoothed by 0.1 eV, has peaks of 2.1 at 7.5 eV and 0.94 at 8.0 eV.", "A weaker band lies below the main absorption, and the onset at 1 per μm may be either's.", "The remaining notes are on the crystal's structure and ground state.", "Its volume ends 6% smaller than in the measured structure from which it began. The calculation leaves out thermal and zero-point expansion."]}, "run_times": {"this_property": ["HSE06 single point with band energies (66 atoms, 12 k-points, bands at 8 k-points): 62 s on 16 vCPUs (Intel Xeon).", "r²SCAN+rVV10 single point with independent-particle optics (66 atoms, 36 k-points, 228 bands, k·p interpolation between the k-points): 69 s on 16 vCPUs (Intel Xeon).", "r²SCAN+rVV10 single point with independent-particle optics (66 atoms, 36 k-points, 1 k-point for the optics, 99 empty bands): 17 s on 16 vCPUs (AMD EPYC).", "Together these used 39 vCPU-minutes."]}}